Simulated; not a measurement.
{"formula": "MgGa2Se2S2", "space_group": "R-3m", "property": "electric field gradients and quadrupole couplings", "method": {"name": "r²SCAN+rVV10", "program": "dft", "known_error": "In our tests on 74 crystals, 83 quadrupole couplings of various elements lay typically 10% from the measured ones, and within 25% four times in five, though small ones can be far off."}, "notes": ["The gradients are for atoms at rest. Vzz is the tensor's principal value of largest size. A coupling is the size of eQVzz/h, for the isotope's tabulated quadrupole moment Q (Stone, IAEA, INDC(NDS)-0833, 2021).", "The remaining notes are on the crystal's structure and ground state.", "The gap in r²SCAN+rVV10 is typically 20 to 30% too narrow, by our tests."], "structure": {"cell": {"a": 3.806, "c": 37.604}, "sites": [["Mg", "3a", 0, 0, 0], ["Ga", "6c", 0, 0, 0.2401], ["Se", "6c", 0, 0, 0.1227], ["S", "6c", 0, 0, 0.2982]], "relaxed_in": "r²SCAN+rVV10", "starting_structure": "a calculated one, made by putting other elements into a structure from the Materials Project or the Crystallography Open Database and relaxing it with the learned potential PET-OMat"}, "values": {"sites": {"Mg": {"Vzz_1e21_V_per_m2": 0.101, "asymmetry": 0.0, "isotope": "25Mg", "quadrupole_coupling_size_MHz": 0.485, "highest_NQR_line_MHz": 0.146}, "Ga": {"Vzz_1e21_V_per_m2": -7.55, "asymmetry": 0.0, "Vzz_axis": "along c (towards a neighbouring S)", "isotope": "69Ga", "quadrupole_coupling_size_MHz": 31.2, "highest_NQR_line_MHz": 15.6}, "Se": {"Vzz_1e21_V_per_m2": -14.6, "asymmetry": 0.0}, "S": {"Vzz_1e21_V_per_m2": 12.3, "asymmetry": 0.0, "isotope": "33S", "quadrupole_coupling_size_MHz": 20.7, "highest_NQR_line_MHz": 10.3}}}, "ground_state": {"method": "r²SCAN+rVV10", "program": "dft", "energy_above_hull_meV_per_atom": 0, "magnetic_order": "none"}, "notes_on_the_results": {"notes": ["By Löwdin's projections, Ga's p orbital along the axis of Vzz holds 0.60 electrons, and the two across it 0.55 each on average. These counts move charge from anions to cations, so they compare only between sites with like neighbours, and to about 0.03 electron. In our tests an imbalance of under 0.2 electron followed the gradient poorly."]}, "run_times": {"this_property": ["r²SCAN+rVV10 single point with electric field gradients (7 atoms, 256 k-points): 12 s on 4 vCPUs (AMD EPYC).", "r²SCAN+rVV10 single point (7 atoms, 256 k-points): 10 s on 4 vCPUs (AMD EPYC).", "Together these used 88 vCPU-seconds."]}}